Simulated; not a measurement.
{"material": "amorphous Ti₄₆Ta₃₂Nb₂₂ oxide", "family": "optical oxide films and glasses", "design": {"base": "Ti", "second": "Ta", "second_percent": 32, "third": "Nb", "third_percent": 22, "fourth": null, "fourth_percent": 0}, "nominal_atomic_percent": {"Nb": 6.73, "O": 69.42, "Ta": 9.79, "Ti": 14.07}, "method": "One cell of this glass, which learned potentials quenched from the melt and DFT then relaxed. One cell's values scatter about the glass's. Springs kept the hot anions from pairing. So fast a quench leaves more disorder than a real glass has, and the composition may really crystallise or unmix. VASP then calculated the cells in r²SCAN+rVV10 at one k-point, without spin. A cell counts as relaxed if no force is over 0.15 eV/Å. A learned potential proposes how the ions follow a strain or a field, and directions in which it slides are pinned. That can leave one cell's modulus a fifth too high. The moduli are Voigt's averages, an upper bound. Neighbours are counted within 1.32 times the cation's usual distance to its three nearest anions, and their means are over the cations. The mean bond length averages each kind of bond's median. The formation energy is from the elements' crystals and molecules, whose runs had their own cutoff and k-meshes, with no correction. The electrons' responses are plain r²SCAN's. The spectrum is of independent electrons on a finer mesh, with the empty bands raised by HSE06's shift. Tauc's line is fitted where α is 30,000 to 200,000 per cm, and no gap is given where it ends well below the cells' lowest transitions. The index is at 633 nm, from ε∞ in a finite field, with that spectrum's dispersion.", "check_against_measurements": {"summary": "Against measurements on dense films and bulk glasses of oxides and oxynitrides, this method's mean error, and its root-mean-square error in a change, were: density 1% low and 5% (45 cases); Young's modulus 18% low and 21% (29 cases); index 1% high and 3% (34 cases); dielectric constant κ 3% low and 37% (76 cases); Tauc gap 13% low and 23% (31 cases, and 1 with no value). Over amorphous materials of all sorts, they were 1% high and 2% for 50 bond lengths, and 1% high and 13% for 53 coordination numbers. No formation energy or thermal conductivity was compared.", "properties": {"density": {"bar": "met", "least_change_taken_as_resolved": "12%"}, "Young's modulus": {"bar": "missed, with an error in a change of 21% (23% among films), against a bar of 11% and 64% for predicting no change", "least_change_taken_as_resolved": "26%"}, "refractive index": {"bar": "missed, with an error in a change of 4.1% among films, against a bar of 3.5% and 19% for predicting no change", "least_change_taken_as_resolved": "7%"}, "dielectric constant κ": {"bar": "missed, with an error in a change of 37% (45% among films), against a bar of 15% and 90% for predicting no change", "least_change_taken_as_resolved": "57%"}, "Tauc gap": {"bar": "missed, with an error in a change of 23%, against a bar of 9% and 39% for predicting no change", "least_change_taken_as_resolved": "26%"}, "mean bond length": {"bar": "missed, with an error in a change of 2.7% among films, against a bar of 2% and 22% for predicting no change", "least_change_taken_as_resolved": "4%"}, "mean coordination number": {"bar": "missed, with an error in a change of 13% (15% among films), against a bar of 10% and 69% for predicting no change", "least_change_taken_as_resolved": "17%"}}}, "atoms_in_the_cell": {"Nb": 6, "O": 68, "Ta": 10, "Ti": 14}, "density_g_per_cm3": 5.538, "youngs_modulus_gpa": 101.202, "mean_coordination": 5.5, "mean_bond_length_angstrom": 1.94, "formation_energy_ev_per_atom": -3.106, "static_dielectric_constant": 26.66, "refractive_index": 2.275, "tauc_gap_ev": 4.164, "bulk_modulus_gpa": 95.502, "shear_modulus_gpa": 38.236, "electronic_dielectric_constant": 4.902, "hse06_gap_between_levels_at_gamma_ev": 4.401, "failures": [], "structure_from_the_learned_potential": {"cubic_cell_side_angstrom": 10.739, "positions_angstrom": {"Nb": [[1.178, 2.711, 4.572], [9.708, 9.928, 0.897], [4.796, 0.012, 8.258], [9.282, 2.372, 8.696], [5.705, 3.388, 9.677], [10.071, 0.171, 4.145]], "O": [[8.305, 9.918, 7.019], [0.298, 9.15, 4.629], [2.275, 7.462, 2.749], [6.38, 8.456, 5.447], [4.332, 8.97, 8.249], [5.03, 3.481, 7.975], [6.43, 5.047, 9.926], [8.518, 6.532, 3.056], [10.722, 6.112, 1.481], [1.761, 4.382, 1.004], [3.485, 5.113, 2.547], [8.717, 7.009, 5.601], [10.681, 5.559, 7.112], [7.315, 2.322, 8.819], [2.554, 5.603, 8.083], [8.749, 4.47, 4.587], [0.367, 6.737, 4.071], [2.031, 3.185, 9.087], [1.974, 10.389, 2.165], [3.78, 9.368, 0.267], [4.849, 2.825, 2.426], [4.932, 8.055, 2.632], [1.56, 2.715, 6.359], [8.714, 0.865, 5.354], [8.601, 6.541, 10.315], [9.745, 3.8, 9.67], [6.8, 10.694, 1.145], [7.188, 8.071, 1.452], [1.205, 0.674, 4.547], [0.071, 1.375, 8.185], [3.83, 4.188, 5.699], [10.072, 8.065, 8.184], [7.555, 5.299, 7.084], [7.412, 2.854, 3.239], [1.872, 7.359, 6.409], [3.072, 9.519, 4.611], [3.372, 6.31, 10.453], [8.961, 1.062, 10.178], [9.987, 8.63, 2.084], [7.155, 7.658, 8.06], [0.661, 5.813, 9.737], [10.132, 2.323, 4.195], [0.561, 10.23, 10.71], [4.078, 3.8, 10.662], [1.204, 4.473, 3.902], [8.665, 9.231, 10.29], [2.369, 2.273, 3.074], [9.107, 3.175, 6.805], [6.182, 5.664, 4.324], [9.606, 0.521, 2.379], [5.127, 1.243, 9.697], [5.579, 7.772, 10.463], [1.979, 8.151, 9.138], [6.606, 0.424, 3.919], [5.808, 0.314, 6.631], [6.56, 2.782, 5.734], [8.651, 9.433, 4.248], [3.668, 1.411, 7.282], [2.627, 0.278, 9.088], [2.731, 1.719, 0.654], [6.626, 2.372, 0.597], [3.576, 6.734, 4.767], [6.157, 5.626, 1.823], [5.009, 6.408, 7.039], [6.635, 10.195, 9.009], [8.62, 4.506, 1.372], [4.091, 1.522, 4.758], [4.6, 0.2, 2.361]], "Ta": [[3.103, 0.354, 3.532], [7.117, 10.148, 5.466], [0.812, 6.959, 8.135], [1.868, 8.04, 4.597], [4.766, 6.326, 3.281], [4.74, 2.618, 6.159], [7.652, 4.864, 2.929], [6.201, 1.533, 2.351], [1.46, 5.755, 2.515], [2.376, 10.702, 0.259]], "Ti": [[9.768, 5.341, 0.103], [6.727, 6.855, 6.512], [3.271, 3.245, 1.569], [2.379, 4.868, 9.915], [6.862, 6.579, 0.261], [9.478, 7.714, 4.002], [8.362, 8.891, 8.462], [7.112, 0.814, 10.159], [5.738, 9.016, 1.257], [3.457, 5.841, 6.5], [3.676, 7.963, 9.736], [8.289, 2.693, 5.182], [9.122, 5.271, 6.28], [1.876, 1.801, 8.064]]}}, "structure_relaxed_by_dft": {"cubic_cell_side_angstrom": 10.734, "positions_angstrom": {"Nb": [[1.182, 2.718, 4.578], [9.698, 9.952, 0.883], [4.768, 0.003, 8.263], [9.28, 2.376, 8.684], [5.704, 3.376, 9.694], [10.057, 0.175, 4.144]], "O": [[8.303, 9.91, 7.013], [0.293, 9.161, 4.628], [2.284, 7.473, 2.737], [6.359, 8.441, 5.437], [4.334, 8.941, 8.231], [5.032, 3.461, 7.977], [6.436, 5.038, 9.933], [8.501, 6.537, 3.071], [10.711, 6.124, 1.483], [1.757, 4.378, 0.998], [3.475, 5.102, 2.549], [8.711, 7.014, 5.604], [10.694, 5.559, 7.11], [7.323, 2.296, 8.812], [2.576, 5.606, 8.094], [8.747, 4.478, 4.585], [0.382, 6.744, 4.082], [2.019, 3.169, 9.083], [1.977, 10.367, 2.154], [3.805, 9.365, 0.251], [4.853, 2.83, 2.419], [4.932, 8.057, 2.627], [1.565, 2.708, 6.365], [8.684, 0.862, 5.346], [8.618, 6.549, 10.276], [9.752, 3.794, 9.67], [6.828, 10.689, 1.157], [7.21, 8.059, 1.453], [1.212, 0.683, 4.526], [0.056, 1.349, 8.187], [3.808, 4.192, 5.687], [10.064, 8.067, 8.183], [7.545, 5.298, 7.071], [7.426, 2.853, 3.234], [1.882, 7.388, 6.431], [3.086, 9.52, 4.601], [3.368, 6.308, 10.482], [8.967, 1.055, 10.19], [9.971, 8.656, 2.091], [7.155, 7.641, 8.093], [0.67, 5.821, 9.733], [10.125, 2.325, 4.225], [0.554, 10.236, 10.69], [4.075, 3.796, 10.65], [1.191, 4.472, 3.896], [8.636, 9.238, 10.293], [2.364, 2.275, 3.057], [9.101, 3.175, 6.808], [6.166, 5.632, 4.32], [9.606, 0.538, 2.388], [5.12, 1.228, 9.698], [5.598, 7.763, 10.464], [1.98, 8.152, 9.175], [6.587, 0.412, 3.917], [5.797, 0.318, 6.636], [6.547, 2.781, 5.72], [8.639, 9.43, 4.257], [3.661, 1.398, 7.273], [2.637, 0.262, 9.071], [2.728, 1.708, 0.639], [6.616, 2.37, 0.581], [3.556, 6.735, 4.762], [6.143, 5.634, 1.83], [5.01, 6.404, 7.028], [6.624, 10.177, 9.004], [8.59, 4.539, 1.351], [4.068, 1.528, 4.761], [4.603, 0.209, 2.34]], "Ta": [[3.107, 0.362, 3.529], [7.101, 10.141, 5.474], [0.82, 6.97, 8.133], [1.873, 8.046, 4.601], [4.76, 6.319, 3.271], [4.734, 2.628, 6.17], [7.63, 4.865, 2.932], [6.201, 1.528, 2.352], [1.463, 5.762, 2.511], [2.381, 10.677, 0.266]], "Ti": [[9.772, 5.342, 0.098], [6.737, 6.872, 6.526], [3.256, 3.231, 1.571], [2.383, 4.863, 9.903], [6.888, 6.569, 0.25], [9.483, 7.728, 3.974], [8.362, 8.89, 8.463], [7.12, 0.79, 10.151], [5.757, 9.001, 1.259], [3.457, 5.849, 6.493], [3.69, 7.942, 9.729], [8.289, 2.701, 5.178], [9.125, 5.295, 6.274], [1.868, 1.779, 8.062]]}}, "run_times": ["melt and quench on the learned potential PET-MAD-S 1.6 (with VASP's single points, to correct its pressure), 6 runs (98 to 102 atoms): 8,139 to 9,187 s each on 4 vCPUs (AMD EPYC).", "r²SCAN+rVV10 relaxation in VASP, 6 runs (98 to 102 atoms): 542 to 2,193 s each on 16 vCPUs (AMD EPYC).", "r²SCAN response to a field in VASP, 4 runs (98 atoms): 1,245 to 1,957 s each on 16 vCPUs (AMD EPYC, Intel Xeon).", "r²SCAN+rVV10 force constants in VASP, 4 runs (98 atoms): 517 to 1,216 s each on 16 vCPUs (AMD EPYC, Intel Xeon).", "r²SCAN+rVV10 elastic constants in VASP, 6 runs (98 to 102 atoms): 1,155 to 1,770 s each on 16 vCPUs (AMD EPYC).", "HSE06 levels in VASP, 4 runs (98 atoms): 267 to 743 s each on 16 vCPUs (AMD EPYC).", "r²SCAN optical spectrum in VASP, 4 runs (98 atoms): 898 to 1,152 s each on 16 vCPUs (AMD EPYC)."]}